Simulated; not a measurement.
{"formula": "SrGa2Ge2O8", "space_group": "P2_1/c", "property": "point defect", "of": {"defect": "Mg on Ga's site", "site": ["Ga", "4e", 0.4329, 0.0762, 0.7348]}, "method": {"name": "r²SCAN supercell at one k-point, searched from several starting structures in PBEsol, relaxed in VASP, given its energies by single points in our DFT code, corrected for its size, and set against HSE06's band edges", "program": "VASP 6.6.1 for the supercells' structures, with our DFT code for their energies, our DFT code for the band edges and the permittivity, and pydefect 0.10.1 for the correction", "known_error": "Twenty-four acceptors' levels were 0.26 eV from measured ones on average, and mostly too deep, and localised holes were up to 0.8 eV too deep; formation energies were 0.5 eV off for Schottky and Frenkel pairs, nearly all in halides, and a like calculation of neutral oxygen vacancies was 0.8 eV off. All those tests but the oxygen vacancies' had VASP's energies for the supercells, and not our DFT code's. The cells weren't relaxed again in our DFT code, which would usually change the energies only slightly. A capture's relaxation and emission peak are more sensitive to that."}, "notes": ["Charges from +1 to −1 were calculated, in a supercell of 104 atoms whose images lie 12.5 Å apart. There, at one mean-value k-point, away from Γ, VASP relaxed eleven defect structures with PBEsol, and then, with r²SCAN, the best at each charge that the defect held. A relaxation stops, often at its first step in the second functional, once it is predicted to gain under 4 meV more in the first or 8 meV in the second, and that gain is counted. One that runs out of steps may have up to 50 meV left. The size correction (after Kumagai and Oba) uses a static permittivity of 7.0 to 7.6 by axis. Of two sites it is on the one that is lowest at a charge of −1, by 0.05 eV in PBEsol. Its other charges were started only there, and on another site its levels may differ.", "Each charge's spin was chosen at a k-point that splits degenerate levels, and in PBEsol unless another came close there, so a higher one may be the true one. Only the nearest neighbours are listed, so longer bonds may be left out. HSE06 often makes so wide a gap too narrow, by a few tenths of an eV or, in the widest, by over 2 eV, so levels may lie further from one edge or both than is given, and one just inside the true gap may be missed. The edges' error also passes into the formation energies of charged states, and of those with a shallow or localised carrier.", "The remaining notes are on the crystal's structure and ground state.", "The gap in r²SCAN is typically 20 to 30% too narrow, by our tests."], "caution": "Some of these results are doubtful; see the notes after them.", "structure": {"cell": {"a": 8.592, "b": 9.694, "c": 9.214, "beta": 90.51}, "sites": [["Sr", "4e", 0.2499, 0.0869, 0.1152], ["Ga", "4e", 0.069, 0.6934, 0.0532], ["Ga", "4e", 0.4329, 0.0762, 0.7348], ["Ge", "4e", 0.0618, 0.0799, 0.7428], ["Ge", "4e", 0.4411, 0.6986, 0.0575], ["O", "4e", 0.0166, 0.0789, 0.3089], ["O", "4e", 0.0666, 0.6271, 0.6183], ["O", "4e", 0.0697, 0.1976, 0.6001], ["O", "4e", 0.2448, 0.075, 0.8292], ["O", "4e", 0.2614, 0.6348, 0.0022], ["O", "4e", 0.4243, 0.1981, 0.5843], ["O", "4e", 0.433, 0.6296, 0.6174], ["O", "4e", 0.4809, 0.0917, 0.3055]], "relaxed_in": "r²SCAN", "starting_structure": "a measured one from the Crystallography Open Database"}, "values": {"host_band_gap_eV": 5.15, "stable_charges": [1, 0, -1], "transition_levels": [{"charges": "+1/0", "above_valence_band_eV": null, "below_conduction_band_eV": null}, {"charges": "0/-1", "above_valence_band_eV": 2.0, "below_conduction_band_eV": 3.15, "kind": "hole localised at the defect"}], "formation_energy_with_fermi_level_at_valence_band_top_eV": {"+1": null, "0": 2.13, "-1": 4.13}, "formation_energy_with_fermi_level_in_mid_gap_eV": 1.56, "growth_for_these_energies": {"favours_the_defect": "most", "chemical_potentials_from_elements_at_0_K_eV": {"Mg": -5.21, "Ga": -3.57}, "in_equilibrium_with": ["O₂ gas at 1000 K and 1 bar", "solid MgGa₂O₄ from OQMD", "solid SrMgGe₂O₆ (structure by analogy)"]}, "unpaired_electrons": {"+1": 2, "0": 1, "-1": 0}, "capture_of_a_carrier": {"charge_before": 0, "captures": "electron", "zero_phonon_line_eV": 3.15, "relaxation_energy_eV": 1.29, "mean_phonon_energy_meV": 59, "huang_rhys_factor": 21.8, "classical_barrier_to_nonradiative_capture_eV": 0.67, "emission_peak_if_radiative_eV": 1.86, "emission_width_at_300_K_eV": 0.72}}, "ground_state": {"method": "r²SCAN", "program": "our DFT code", "energy_above_hull_meV_per_atom": 0, "magnetic_order": "none"}, "notes_on_the_results": {"notes": ["Aligned by the mean electrostatic potential, HSE06's valence-band top lies 0.83 eV below r²SCAN's, and its conduction-band bottom 0.37 eV above r²SCAN's, whose gap is 3.94 eV with the supercell's settings. Unless it is said below, a deep level stays put while those edges move, so its depth changes by that edge's shift.", "The formation energies and levels are from single points in our DFT code with r²SCAN, at the same k-point, on the structures that VASP relaxed: the perfect cell's and the defect's at charges of +1, 0 and −1, and also as the trapped hole distorts it. The elements' energies are our DFT code's too, as the chemical potentials are. The structures, the spins, the orbitals that decide which states count and the relaxation that follows a capture are VASP's. So are r²SCAN's own gap and band edges above, and the energy by which the perfect crystal traps a carrier, which therefore compares only roughly with the energies here.", "At the level (0/−1) the hole is localised on a single O (one with 1 Ge, 1 Mg and 1 Sr neighbours). Its energy is taken from the orbital that it empties, in the distorted cell with that orbital filled, since r²SCAN would spread it out, and moves with the valence-band top from r²SCAN to HSE06.", "At a charge of −1, it has 4 O at 1.92 Å, where Ga had 4 O at 1.82 to 1.85 Å. At a charge of +1, with two unpaired electrons and 77% of the atoms' spin on four O, it has 4 O at 1.89 to 2.00 Å, where Ga had 4 O at 1.82 to 1.85 Å. At a charge of 0 the defect has the localised hole. 83% of its orbital is on one O. The O's bond to Ge, of 1.73 Å, lengthens by 0.10 Å, its bond to Mg, of 1.91 Å, lengthens by 0.11 Å, and its bond to Sr, of 2.48 Å, lengthens by 0.24 Å.", "At a charge of 0 the defect can capture an electron from the conduction-band bottom, which frees 3.15 eV. The atoms then move, by 3.2 amu^½ Å in mass-weighted distance, and give 1.29 eV to phonons, so the emission peaks at 1.86 eV. Of that relaxation, 0.35 eV is the correction for the cell's size, mostly for the ions' polarisation beyond it. The motion and its forces are only those within the cell. By the forces that set off that motion, the phonons' mean energy is 59 meV, and so the Huang–Rhys factor is 22. That makes the band 0.65 eV wide at half its height in the cold, and 0.72 eV at 300 K. The two states' parabolas cross 0.67 eV up, which is the classical barrier to capture without light. Any error in HSE06's gap passes into these energies. Stiff modes rule the phonons' mean energy, so the Huang–Rhys factor is a lower bound. In our tests in GaN, this method's emission peaks were 0.15 to 0.9 eV too low.", "At a charge of +1 the second hole comes out 1.82 eV less deep than the first, but from plain r²SCAN, which tends to spread such carriers. So that charge may well lie lower, and its energy and levels aren't settled. By this method a hole also traps itself in the perfect crystal, by 0.90 eV, so no more than the rest of its depth binds it to the defect.", "These numbers aren't settled, and are only for information. With the Fermi level at the valence-band top, the formation energy came out at 1.96 eV at a charge of +1. Counted from the valence-band top, the runs put the level (+1/0) at 0.17 eV.", "O₂ is taken as no richer than at 1000 K and 1 bar, and all else is at 0 K. With the Fermi level less than 1.02 eV below the conduction-band bottom its energy is below zero, so it would form until it had pushed the Fermi level back."]}, "run_times": {"this_property": ["Our DFT code, r²SCAN single point (52 atoms, 16 k-points): 18 s on 16 vCPUs (AMD EPYC).", "Our DFT code, r²SCAN single point, 5 runs (104 atoms, 1 k-point): from 91 s (charged cell) to 5.6 min (spin-polarised) on 4 vCPUs (Intel Xeon), summing to 14 min.", "Our DFT code, HSE06 single point (52 atoms, 8 k-points): 2.4 min on 32 vCPUs (AMD EPYC).", "Our DFT code, r²SCAN single point with band energies (52 atoms, 36 k-points, bands at 4 k-points): 25 s on 16 vCPUs (AMD EPYC).", "Our DFT code, r²SCAN single point with band energies (52 atoms, 36 k-points, bands at 12 k-points): 3.0 min on 4 vCPUs (Intel Xeon).", "Our DFT code, r²SCAN DFPT Γ-point phonons, permittivity and Born charges with their ground state (52 atoms, 16 k-points, further k-points of its own for the field's response): 5.2 min on 16 vCPUs (AMD EPYC).", "pydefect, finite-size charge corrections, 19 runs: 2 to 3 s each on 4 vCPUs, summing to 43 s.", "Its runs, timed or not, include those on the perfect crystal, and any on an element, but not those behind its hull of competing phases."]}}